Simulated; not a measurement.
{"step": "Al(C2H5)2(Cp)* → Al(C2H5)2* + (Cp)*", "abbreviations": {"Cp": "cyclopentadienyl, C5H5"}, "face": "RhAl(110)", "about": "Part of a network of reactions for the thermal atomic layer deposition of RhAl on itself. The slab was cut from the crystal at rev-vdW-DF2's lattice (a = 2.990 Å), and is 6.4 Å thick, with its lowest 50% of atoms held and Al and Rh outermost. In rev-vdW-DF2 it had the lowest surface energy of 8 endings of 5 low-index faces that aren't polar, each in its smallest cell, at chemical potentials midway between those of the film's equilibria with its two neighbouring solids. In rev-vdW-DF2's tests of this slab with Cl, CO and an adatom, a finer k-mesh than the energies' moved an energy of adsorption by up to 0.04 eV (2.3%), a wider cell (where the site was the same) by 0.009 eV (0.5%), and more held layers by 0.06 eV (3.7%), where the percentages are of those energies' mean size.", "method": "Plane-wave PAW DFT in our DFT code. rev-vdW-DF2 made the structures and vibrations, from starts that learned potentials proposed, and r²SCAN+rVV10, optB88-vdW and RPBE are single points on those structures. optB88-vdW is close kin to rev-vdW-DF2, so their agreement shows little, and RPBE has no dispersion, so it binds large fragments too weakly. A star marks what is adsorbed. Each fragment is alone in its cell on a clean face, where a film that grows is crowded and rough. Energies are electronic, with no zero-point energy unless they say so. The slab is Al56Rh56, with its lowest 56 atoms held, in a cell of 1.77 nm² by 25 Å, with a dipole correction. Its k-mesh is 2×2 shifted for structures and 2×2 shifted for energies, which are extrapolated from a Gaussian smearing of 0.2 eV. Each energy had a search for lower electronic states. rev-vdW-DF2's also tested for a magnet, and the other methods have spin only where it found one. Wavenumbers are with the slab held still, so by the reduced mass the stretch of a bond to one of its atoms is too low, by up to about half where that atom is much the lighter. Reactants and products are each at their lowest found, and apart, from runs that aren't among those timed here. Free molecules and solids were relaxed in rev-vdW-DF2 too, in cells and meshes of their own, and each method has one cutoff for them and the slab. Atoms count as bonded within 1.22 times the sum of their covalent radii plus 0.1 Å, and hollows of different stacking aren't told apart.", "search": "The learned potential PET-MAD began 32 scans, and refined the lowest, which it also tried at 24 other places. Another learned potential climbed from 32 copies of the lowest tops. DFT tried 3 of the lowest paths, and a lower one may exist. Moves between sites and conformers are taken to be faster than the step. One calculator jumped between all these structures, which is the likely cause of any warning on its trajectory's energy.", "known_errors": ["Against 15 barriers of small molecules on Ru, Rh, Ir and NiAl, derived from measurements (three are those of functionals that match molecular beams, one of them RPBE), the mean absolute error was 0.41 eV (46% of the mean size) in rev-vdW-DF2, 0.50 (55%) in r²SCAN+rVV10, 0.35 (39%) in optB88-vdW and 0.16 (18%) in RPBE. On average rev-vdW-DF2 put the 7 from the gas 0.56 eV (77%) too low, the 5 splittings on the surface 0.29 eV (31%) too low and the 3 recombinations 0.28 eV (22%) too high. In rev-vdW-DF2, 29 differences between them of over 0.2 eV (0.87 on average) were 58% off, and 86% had the right sign. So rev-vdW-DF2 missed our pass mark (0.2 eV and 25%, with differences under 50% off and 85% right in sign). RPBE met it. Trends between faces are barely tested. No measured case had a halogen, a precursor or a large ligand, or was on Mo or a silicide.", "In all 26 whole reactions that were checked against tabulated enthalpies (of metal halides, carbonyls and RuO₄), all four methods put the way from the gaseous precursor to the film too far uphill, by a mean 1.6 to 1.9 eV a molecule (47% to 57% of the mean size). Their spread doesn't show this error, and how it's shared among the steps is unknown.", "A random 162 steps were searched again on PET-MAD alone, about three times as hard and from another seed. In rev-vdW-DF2 its top was over 0.1 eV lower (about 14% of a typical barrier) in 24, and that much higher in 11. Only 10 of the lower ones were converged saddles that lead to the products, and those were at most 0.5 eV lower.", "As a test of the program alone, VASP made r²SCAN+rVV10 single points on the same structures for 1099 steps of smaller fragments without spin. Its barriers differed from our DFT code's by a mean 0.004 eV (0.6% of their mean size), and by at most 0.03."], "outcome": "The top is a saddle that was converged on DFT's forces, with a negative curvature along its mode. DFT relaxations from its two sides gave the structures before and after it. Those could stop at 0.05 eV/Å, so either may be a shelf and no true minimum.", "top_above_the_reactants_eV": {"r²SCAN+rVV10": 0.74, "optB88-vdW": 0.58, "RPBE": 0.54}, "top_above_the_free_molecule_eV": {"r²SCAN+rVV10": -2.28, "optB88-vdW": -1.76, "RPBE": 0.08, "signs": "differ, but only by RPBE's"}, "reaction_energy_eV": {"rev-vdW-DF2": 0.1, "r²SCAN+rVV10": 0.19, "optB88-vdW": 0.03, "RPBE": -0.19, "range": "0.38 eV, 298% of their mean size (0.16 eV without RPBE)", "signs": "differ, but only by RPBE's"}, "rates": {"about": "By transition-state theory, at kT/h over the highest in free energy of the top and the two sides, with no tunnelling, diffusion or count of equivalent paths. Where two fragments meet, a constant is per site, and is to be multiplied by both coverages. The adsorbate's atoms vibrate harmonically on a rigid slab, with imaginary modes and those under 50 cm⁻¹ raised to that, which understates the entropy of what is loosely bound.", "°C": [200, 300, 400], "forward": {"rev-vdW-DF2_zero_point_change_to_the_top_eV": -0.05, "rev-vdW-DF2_prefactor_over_the_top_at_300_°C_per_s": "1.5e+14", "log10_rate_constant_per_s": {"rev-vdW-DF2": [7.6, 8.8, 9.7], "r²SCAN+rVV10": [6.8, 8.1, 9.1], "optB88-vdW": [8.5, 9.6, 10.3], "RPBE": [8.9, 9.9, 10.6], "range": [2.1, 1.8, 1.5], "range_without_RPBE": [1.7, 1.5, 1.2]}}, "backward": {"rev-vdW-DF2_zero_point_change_to_the_top_eV": -0.04, "rev-vdW-DF2_prefactor_over_the_top_at_300_°C_per_s": "3.2e+12", "log10_rate_constant_per_s": {"rev-vdW-DF2": [6.9, 7.9, 8.6], "r²SCAN+rVV10": [7.0, 8.0, 8.7], "optB88-vdW": [7.0, 8.0, 8.7], "RPBE": [5.1, 6.4, 7.4], "range": [1.9, 1.6, 1.3], "range_without_RPBE": [0.1, 0.1, 0.1]}}, "from_the_gas": {"about": "Of an ideal gas that is trapped at every collision, and then either leaves or takes this step, on 15 sites a nm².", "collisions_per_site_and_s_at_10_Pa": [6600.0, 6000.0, 5500.0], "log10_chance_per_collision": {"rev-vdW-DF2": [0.0, 0.0, 0.0], "r²SCAN+rVV10": [0.0, 0.0, 0.0], "optB88-vdW": [0.0, 0.0, 0.0], "RPBE": [-7.3, -7.0, -6.8], "range": [7.3, 7.0, 6.8], "range_without_RPBE": [0.0, 0.0, 0.0]}}}, "in_rev-vdW-DF2": {"apart": {"Al(C2H5)2(Cp)*": "Al to 1 Al and 2 Rh; C to 1 Rh (×5); C to 1 Al", "Al(C2H5)2*": "Al to 2 Al and 2 Rh; C to 1 Rh", "(Cp)*": "C to 1 Rh (×3)"}, "along_the_path": {"before": {"eV_against_the_top_on_the_structures_mesh": -0.63, "parting_Al1–C20_Å": 2.21, "bonded": "Al to 1 Al and 2 Rh; C to 1 Rh (×5); C to 1 Al"}, "top": {"eV_against_the_top_on_the_structures_mesh": 0.0, "parting_Al1–C20_Å": 3.21, "bonded": "Al to 2 Al and 2 Rh; C to 1 Rh (×4); C to 1 Al (×2)"}, "after": {"eV_against_the_top_on_the_structures_mesh": -0.37, "parting_Al1–C20_Å": 3.74, "bonded": "Al to 2 Al and 2 Rh; C to 1 Rh (×4); C to 1 Al"}}, "at_the_top": {"bonds_to_the_slab_Å": {"Al1–Rh(s)": [2.41, 2.51], "Al1–Al(s)": [2.91, 2.91], "C9–Rh(s)": [2.35], "C16–Al(s)": [2.49], "C18–Rh(s)": [2.32], "C20–Al(s)": [2.44], "C22–Rh(s)": [2.4], "C24–Rh(s)": [2.46]}, "own_bonds_Å": {"Al1–C2": 1.98, "C2–C5": 1.53, "Al1–C9": 2.23, "C9–C12": 1.53, "C16–C18": 1.43, "C18–C20": 1.45, "C20–C22": 1.44, "C16–C24": 1.44, "C22–C24": 1.43}, "bader_charge_e": 0.24, "bader_charges_e": {"Al1": 1.96, "C5": 0.04, "C9": -0.48, "C12": 0.01, "C16": -0.22, "C18": -0.1, "C20": -0.27, "C22": -0.1, "C24": -0.1}, "work_function_eV": {"clean": 5.02, "with_it": 4.35}, "d_band_centre_of_the_bonded_atoms_when_clean_eV": -1.62, "largest_move_of_a_slab_atom_Å": 0.23, "wavenumbers_cm-1": "126i 55 61 62 73 95 109 118 141 146 151 158 182 200 214 236 252 271 343 362 495 551 566 571 580 609 691 742 775 789 827 865 878 903 938 939 949 967 970 998 1016 1031 1049 1131 1172 1190 1211 1217 1287 1309 1361 1364 1366 1373 1383 1394 1413 1432 1446 1460 2875 2892 2905 2919 2930 2936 2942 2968 2976 3000 3086 3094 3110 3112 3125", "structure_Å": "Al1 0.00 0.00 1.89; C2 -0.71 -0.43 3.69; H3 -1.81 -0.45 3.54; H4 -0.45 -1.50 3.84; C5 -0.35 0.38 4.94; H6 -0.85 -0.01 5.84; H7 -0.66 1.44 4.85; H8 0.73 0.37 5.14; C9 1.86 1.14 2.35; H10 1.14 1.62 3.05; H11 2.55 1.97 2.13; C12 2.63 0.03 3.08; H13 2.94 0.36 4.08; H14 3.54 -0.25 2.52; H15 2.07 -0.91 3.21; C16 -2.77 4.76 2.23; H17 -3.05 5.79 2.45; C18 -1.43 4.26 2.21; H19 -0.57 4.83 2.57; C20 -1.50 2.82 2.21; H21 -0.71 2.23 2.68; C22 -2.90 2.44 2.21; H23 -3.27 1.46 2.51; C24 -3.68 3.64 2.21; H25 -4.73 3.70 2.46; Al(s) -1.13 1.89 -0.02; Al(s) 1.36 -1.64 -0.09; Rh(s) 1.37 1.02 0.05; Rh(s) -1.09 -0.69 -0.15; Al(s) -3.59 5.39 -0.04; Rh(s) -1.11 4.50 -0.08; Rh(s) -3.60 2.75 -0.07"}}, "notes": ["Whatever has over nine atoms other than H is in a wider cell than the rest. Each energy is taken against its own cell's clean slab.", "No barrier was sought between the gas and its adsorbed state."], "doubts": ["Some of these results are doubtful; see the notes after them."], "notes_on_the_results": {"doubts": ["Al(C2H5)2(Cp)* has a ring that lies on the slab, and holds its Al by only one carbon, so it's well on the way to splitting."]}, "run_times": ["a search for a fragment's poses with the learned potential PET-MAD (137 atoms): 1,277 s on 16 vCPUs (AMD EPYC).", "a search for a step's saddles with the learned potential PET-MAD (137 atoms): 1,361 s on 16 vCPUs (AMD EPYC).", "rev-vdW-DF2 search for a saddle and its ends in our DFT code, with the learned potential PET-MAD choosing the steps, 2 runs (137 atoms): 795 to 1,911 s each on 16 vCPUs (AMD EPYC).", "rev-vdW-DF2 relaxation of a slab in our DFT code (112 atoms): 67 s on 16 vCPUs (AMD EPYC).", "rev-vdW-DF2 single point on a slab in our DFT code, with a search for lower electronic states, 3 runs (112 to 137 atoms): 44 to 496 s each on 16 vCPUs (AMD EPYC).", "r²SCAN+rVV10 single point on a slab in our DFT code, with a search for lower electronic states, 2 runs (112 to 137 atoms): 207 to 440 s each on 16 vCPUs (AMD EPYC, Intel Xeon).", "optB88-vdW single point on a slab in our DFT code, with a search for lower electronic states, 2 runs (112 to 137 atoms): 58 to 78 s each on 16 vCPUs (AMD EPYC, Intel Xeon).", "RPBE single point on a slab in our DFT code, with a search for lower electronic states, 2 runs (112 to 137 atoms): 41 to 45 s each on 16 vCPUs (AMD EPYC).", "searches for saddles and their ends with a learned potential, and not DFT (137 atoms): 21 s on one shared H100.", "rev-vdW-DF2 force constants of an adsorbate by finite differences in our DFT code, 5 runs (137 atoms): 717 to 1,371 s each on 16 vCPUs (AMD EPYC, Intel Xeon)."]}